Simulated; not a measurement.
{"formula": "Sc5TaCo6", "space_group": "Immm", "property": "magnetocrystalline anisotropy and orbital moments", "method": {"name": "r²SCAN with spin–orbit coupling, in the projected form, by second variation, summed by tetrahedra, without the spins' canting", "program": "dft", "known_error": "On 20 ferromagnetic metals in our tests, given their measured structures and orders, it had the measured easy direction for 16 and the anisotropy constant within a factor of two for 10, but another order can reverse its sign. r²SCAN has no unique form for spins that can tilt. On 60 random magnets with small cells, in the DFT code but with smearing, older PAW data and coarser k-meshes, the spin–orbit part in its multicollinear form, which we trust less, differed from the projected form's by a median of 21%, and had the other sign for 6."}, "notes": ["With so heavy an element, second variation can be a third off a self-consistent result.", "The anisotropy is for 0 K, and includes the dipolar energy. We haven't tested the orbital moments against measurements.", "An element's sites are numbered as they come in the structure.", "The remaining notes are on the crystal's structure and ground state.", "r²SCAN can give a metal moments that are too large, or that the real one lacks, and can choose the wrong order."], "structure": {"cell": {"a": 4.412, "b": 6.252, "c": 13.26}, "sites": [["Sc", "2a", 0, 0, 0], ["Sc", "4i", 0, 0, 0.3312], ["Sc", "4j", 0.5, 0, 0.166], ["Ta", "2d", 0.5, 0, 0.5], ["Co", "4h", 0, 0.2322, 0.5], ["Co", "8l", 0, 0.2587, 0.1604]], "relaxed_in": "r²SCAN", "starting_structure": "a calculated one from the Alexandria database"}, "values": {"anisotropy_constant_MJ_per_m3": 0.28, "anisotropy_energy_meV_per_magnetic_atom": 0.054, "easy_axis": "c", "hard_axis": "a", "direction_is_clear_of_the_k_point_error": true, "spin_magnetisation_T": 0.17, "orbital_moments_μB": {"spins along c": {"Sc1": -0.019, "Sc2": -0.016, "Sc3": -0.005, "Ta": 0.017, "Co1": 0.054, "Co2": 0.039}, "spins along b": {"Sc1": -0.01, "Sc2": -0.018, "Sc3": -0.003, "Ta": 0.006, "Co1": 0.045, "Co2": 0.043}}}, "ground_state": {"method": "r²SCAN", "program": "dft", "energy_above_hull_meV_per_atom": 0, "magnetic_order": "ferromagnetic"}, "notes_on_the_results": {"notes": ["Spin–orbit coupling is added to the collinear state by second variation. In r²SCAN the spin moments within atomic spheres are Sc1 −0.30, Sc2 −0.31, Sc3 −0.34, Ta −0.32, Co1 1.20, Co2 1.19 μB. The magnetic atoms are taken to be those of Co1 and Co2.", "The easiest direction is c. Spins along b cost 0.054 meV per magnetic atom more, and along a, the hardest, 0.093. The barrier between the first two is K = 0.284 MJ/m³, to within about 0.049 from the k-points and how they are summed.", "In meV per magnetic atom, the energy along b less that along c is made of +0.057 from spin–orbit coupling in second variation with smearing, −0.003 from removing the smearing and +0.000 from the dipolar fields between the atoms (without a sample's shape). Half the change in each element's spin–orbit energy is Sc −0.001, Ta +0.054, Co −0.005. That splits what two elements cause together equally between them, and would add up to the first part if second order were exact.", "Orbital moments are means over a site's atoms, projected on orthogonalised (Löwdin) atomic orbitals, in second variation, and positive where parallel to the atom's spin.", "The anisotropy field 2|K|/M would be 4.3 T and the hardness 3.57, but no field, magnetic hardness or energy product is given as a value where μ₀M is under 0.2 T.", "The dipolar part is summed over the spin density of the run without spin–orbit coupling. It leaves out each atom's field on itself, taking an atom to be all the points that lie nearest to it.", "In its projected form, r²SCAN sees the spin density only along the direction that is being tested, so a tilt of the spins away from that direction has no exchange field. Symmetry lets the spins cant when they lie along some of these directions. The projected form leaves out the energy of that canting, which can exceed the whole anisotropy, and reverse its sign.", "The finest k-mesh has 1,944 points. The directions' energies are summed on it by tetrahedra, which have no smearing but converge more slowly with the k-mesh. The density, the spin and orbital moments and the elements' shares have a Gaussian smearing of 0.1 eV. The PAW data and the cutoff, of 561 eV, are the defaults of the DFT code."]}, "run_times": {"this_property": ["r²SCAN single point (12 atoms, 243 k-points, spin-polarised): 30 s on 8 vCPUs (Intel Xeon).", "NumPy and SciPy, dipolar sum over the spin density: 5 s on 8 vCPUs (Intel Xeon).", "r²SCAN single point with force-theorem magnetic anisotropy, continued from the converged state (12 atoms, 243 k-points, 1,944-point k-mesh for the non-self-consistent bands, spin-polarised): 3.9 min on 8 vCPUs (Intel Xeon).", "Together these used 36 vCPU-minutes."]}}